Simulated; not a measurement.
{"property": "adsorption energy", "adsorbate": "W(CO)6", "adsorbate_name": "hexacarbonyltungsten", "adsorbate_formula": "C6O6W", "surface": "bare Ta(110)", "series": ["Adsorption of compounds of W on bare Ta(110), changing the ligands", "Adsorption of W(CO)6 on the close-packed faces of bare metals, changing the metal"], "definition": "The energy of the slab with one adsorbate, less those of the relaxed clean slab and the free adsorbate, so that a negative one means binding. It has no zero-point, thermal or spin–orbit term.", "method": "Plane-wave PAW DFT, with a dipole correction and Gaussian smearing of 0.2 eV, extrapolated to none. r²SCAN+rVV10 relaxed the slabs at a cutoff of 570 eV with a shifted 3×3 mesh. rev-vdW-DF2 and vdW-DF2 each relaxed the lowest structure and its references again, with no search of its own (so a looser form may be lower in it) and with the slab scaled to its own lattice, at 510 eV (570 for vdW-DF2). The free adsorbate is in a box, at Γ with 0.01 eV of smearing, relaxed from a conformer that the learned potential OrbMol chose. The DFT code's cutoffs are the middle of a smooth edge, and its single points have its search for lower electronic states. The slab's runs have no spin, and that with the adsorbate was tested for a magnetic state.", "slab": "The slab was cut from the bulk crystal, with 4 atomic layers. The lowest 2 are held at the bulk's places. Its cell has 64 Ta, and one adsorbate on one side, which is 0.81 per nm².", "search": "The learned potential PET-MAD with D3 and another learned potential proposed poses from 240 starts and 64 further moves. DFT took a few steps in 11 trials, and went on to relax 4. The search was for the whole molecule, and didn't look for its reactions, whose products may lie much lower. DFT also started from the structure that was found for Mo(CO)6 on the same slab, with its metal replaced. Starts were put in contact, so a barrier may lie between the gas and a structure here.", "known_errors": "Against 16 measured energies of NH₃ and small organic molecules on Cu, Ag, Au and Pt, r²SCAN+rVV10 failed our check. It missed them by 0.22 eV on average (31% of their mean), always binding too strongly, and changes between like cases by 0.22 eV (42%). The other methods' errors in the energies were 11% in rev-vdW-DF2, 34% in vdW-DF2 and 55% in RPBE (4 cases). None of those adsorbates had W. Against the RPA on its own structures, on Cu, Ru, Mo and TiN, r²SCAN+rVV10 bound molecules more strongly by 0.42 eV on average (44%, in 38 cases), and atoms and radicals by 0.45 eV (12%, in 17). rev-vdW-DF2 did so by 21% and 13%. In 70 random cases, two searches that were at least as thorough as this one differed by over 0.05 eV in five (by up to 1.2 eV, or about 50%), and in a sixth only one of them found a minimum with the molecule whole. So a lower structure is missed in a few per cent or more. In 25 cases, 1.3 to 2 times the area moved the energy by 0.02 eV on average (1%), and 0.19 at most. On ten metallic faces two more held layers moved CO's and O's energies by 0.06 eV on average (2%), and by 0.13 at most.", "adsorption_energy_eV": {"r²SCAN+rVV10": -10.31, "rev-vdW-DF2": -8.65, "vdW-DF2": -5.05}, "agreement": "The 3 functionals agree on the sign. They span 5.26 eV, or 51% of r²SCAN+rVV10's value.", "log10_of_the_desorption_rate_per_s": {"about": "Only an estimate, which takes the binding energy for the barrier. Its prefactor of 1e16 per second is assumed, and could be off by two or three powers of ten. Each 0.1 eV of error in the energy is about another, and r²SCAN+rVV10 mostly binds too strongly, so the true rate is probably higher, and may lie outside the range. A reaction may come first.", "150 °C": {"r²SCAN+rVV10": -107, "range_over_the_functionals": [-107, -44]}, "300 °C": {"r²SCAN+rVV10": -75, "range_over_the_functionals": [-75, -28]}}, "in_r²SCAN+rVV10": {"geometry": {"about": "A bond here is a distance within 0.4 Å of the sum of two covalent radii, or 0.3 Å with H.", "binding": "Its W is bonded to 2 Ta of the surface; 4 of its C are each bonded to 3 Ta of the surface; 4 of its O are each bonded to 3 Ta of the surface.", "bonds_to_the_surface": {"adsorbate W (which had bonds to 6 C) to surface Ta": {"ang": [2.76, 2.76], "bond_index_ICOBI": [0.38, 0.38]}, "adsorbate C (which had bonds to 1 O and 1 W) to surface Ta": {"ang": [2.11, 2.11, 2.11, 2.11, 2.21, 2.21, 2.21, 2.21, 2.33, 2.33, 2.33, 2.33], "bond_index_ICOBI": [0.69, 0.69, 0.69, 0.69, 0.45, 0.45, 0.45, 0.45, 0.36, 0.36, 0.36, 0.36]}, "adsorbate O (which had bonds to 1 C) to surface Ta": {"ang": [2.23, 2.23, 2.23, 2.23, 2.24, 2.24, 2.24, 2.24, 2.27, 2.27, 2.27, 2.27], "bond_index_ICOBI": [0.33, 0.33, 0.33, 0.33, 0.31, 0.31, 0.31, 0.31, 0.26, 0.26, 0.26, 0.26]}}, "height_of_its_lowest_C_over_the_outermost_Ta_ang": 1.36, "its_most_changed_bonds_free_and_adsorbed_ang": {"C–O": [[1.142, 1.401], [1.142, 1.401], [1.142, 1.401], [1.142, 1.401]], "W–C": [[2.048, 2.304], [2.048, 2.303], [2.048, 2.303], [2.048, 2.302]]}, "largest_move_in_the_slab_but_for_H_ang": {"Ta": 0.13}, "shortest_distance_to_its_periodic_images_ang": 4.78}, "parts_of_the_energy_eV": {"straining_the_slab": 0.35, "straining_the_adsorbate": 13.94, "between_its_periodic_images_without_the_slab": -0.01, "joining_the_two_in_those_shapes": -24.59}, "rVV10's_term_within_the_whole_eV": -1.18, "bader_charges_e": {"net_on_the_adsorbate's_atoms": -6.13, "at_its_closest_bonds_before_and_after": {"adsorbate W (which had bonds to 6 C)": [1.63, 1.44], "adsorbate C (which had bonds to 1 O and 1 W)": [0.9, -0.55], "adsorbate O (which had bonds to 1 C)": [-1.17, -1.2], "surface Ta": [-0.13, 0.8]}}, "dipole_of_the_free_adsorbate_debye": 0.0, "work_function_clean_and_covered_eV": [4.98, 5.11], "d_band_centre_of_the_clean_site_from_the_fermi_level_eV": {"Ta": 1.24}, "other_relaxed_structures": [{"binding": "Its W is bonded to 1 Ta of the surface; 3 of its C are each bonded to 3 Ta of the surface; 3 of its O are each bonded to 3 Ta of the surface.", "closest_bonds": ["adsorbate W (which had bonds to 6 C) to surface Ta, 2.80 Å", "adsorbate C (which had bonds to 1 O and 1 W) to surface Ta, 2.08 Å"], "energy_from_the_same_zero_eV": -8.72}, {"binding": "3 of its C are each bonded to 3 Ta of the surface; 3 of its O are each bonded to 3 Ta of the surface.", "closest_bonds": ["adsorbate C (which had bonds to 1 O and 1 W) to surface Ta, 2.13 Å", "adsorbate C (which had bonds to 1 O and 1 W) to surface Ta, 2.16 Å"], "energy_from_the_same_zero_eV": -7.84}, {"binding": "It is split into C5O5W (bonded to the surface's Ta) and CO (bonded to the surface's Ta). Within the adsorbate 1 W–C bond opened.", "energy_from_the_same_zero_eV": -9.87}], "structure": {"about": "In Å, from the slab's nearest atom, with z along the outward normal.", "cell_ang": [[11.41, 0.0, 0.0], [-3.803, 10.757, 0.0], [0.0, 0.0, 28.0]], "adsorbate": ["W -1.02 -1.44 2.12", "C 1.14 -1.10 1.39", "O 2.33 -1.84 1.44", "C -1.42 0.70 1.39", "O -2.51 1.58 1.44", "C 0.11 -2.23 3.58", "O 0.78 -2.69 4.38", "C -3.18 -1.78 1.39", "O -4.37 -1.05 1.44", "C -0.62 -3.59 1.39", "O 0.47 -4.47 1.44", "C -2.15 -0.65 3.58", "O -2.81 -0.18 4.39"], "nearest_atoms_of_the_slab": ["Ta 0.00 0.00 0.00", "Ta -2.04 -2.89 0.00", "Ta 0.88 -2.78 -0.02", "Ta -2.92 -0.10 -0.02", "Ta -3.92 2.57 0.03", "Ta 1.88 -5.46 0.03", "Ta -5.77 -0.05 0.03", "Ta 3.73 -2.84 0.03", "Ta -1.04 2.59 0.09", "Ta 2.79 -0.12 0.09", "Ta -4.83 -2.77 0.09", "Ta -1.00 -5.48 0.09", "Ta 1.85 -1.41 -2.28", "Ta -1.95 1.28 -2.28", "Ta -3.89 -1.48 -2.28", "Ta -0.09 -4.16 -2.28"]}}, "as_the_other_functionals_relaxed_it": {"rev-vdW-DF2": {"lattice_longer_by_percent": 0.2, "bond_from_its_W_to_Ta_ang": 2.78}, "vdW-DF2": {"lattice_longer_by_percent": 2.7, "bond_from_its_W_to_Ta_ang": 2.85}}, "orbital_levels_from_the_vacuum_eV": {"about": "An empty level within 1.2 eV of the vacuum is left out.", "r²SCAN+rVV10": {"free_adsorbate": {"highest_filled": -6.6, "lowest_empty": -2.74}}}, "runs_below": "They are those on the slab with its adsorbate, and any that ran out of memory. The references' had like inputs, and are left out with their warnings. The first steps were stopped after six on purpose, which the DFT code can call a failure.", "run_times": ["relaxations with a learned potential, and not DFT (77 atoms): 28 s on one shared H100.", "search for poses with the learned potential PET-MAD-S 1.6.0 and D3 (77 atoms): 737 s on 16 vCPUs (AMD EPYC).", "run in the DFT code that needed more memory, 13 runs: 163 to 841 s each on 8 vCPUs (AMD EPYC, Intel Xeon).", "r²SCAN+rVV10 first steps from several poses in the DFT code, 3 runs (77 atoms): 1,008 to 2,865 s each on 16 vCPUs (AMD EPYC, Intel Xeon).", "r²SCAN+rVV10 relaxation, 4 runs (77 atoms): 406 to 1,592 s each on 16 vCPUs (Intel Xeon).", "run in the DFT code that needed more memory: 685 s on 16 vCPUs (AMD EPYC).", "r²SCAN+rVV10 single point (77 atoms): 1,416 s on 32 vCPUs (AMD EPYC).", "r²SCAN+rVV10 single point, 3 runs (77 atoms): 551 to 1,338 s each on 16 vCPUs (Intel Xeon).", "rev-vdW-DF2 relaxation (77 atoms): 380 s on 16 vCPUs (Intel Xeon).", "rev-vdW-DF2 single point (77 atoms): 112 s on 16 vCPUs (AMD EPYC).", "vdW-DF2 relaxation (77 atoms): 452 s on 16 vCPUs (AMD EPYC).", "vdW-DF2 single point (77 atoms): 130 s on 16 vCPUs (AMD EPYC)."]}